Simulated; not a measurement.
{"material": "amorphous GeSiO₄ on GaN", "family": "amorphous insulators on GaN and silicon carbide", "design": {"channel": "GaN", "host": "Ge", "guest": "Si", "share": 0.5, "nitrogen": 0}, "what": "band alignment of amorphous GeSiO₄ on GaN(0001)", "method": "The line-up is the mean of 10 stacks in r²SCAN, and the insulator's edges are the median of 6 vibrating cells in dielectric-dependent PBE0. All were quenched with the learned potential PET-MAD. The channel's edges are HSE06's, with spin–orbit coupling. The code is our DFT code, but for the channel's lattice and spin–orbit shift and the permittivity, which are VASP's. The interfaces are abrupt, with no interlayer. A stack has a gap if r²SCAN gives it over 0.3 eV at its one k-point. The others are averaged in, and the barriers are unsound if they are the majority. The optical permittivity is from r²SCAN in VASP.", "check_against_measurements": {"summary": "Barriers for holes were compared with 18 photoemission values from three groups, mostly of simple oxides on GaN. A change of insulator within one group's values was 0.63 eV off, against 1.03 eV for predicting no change, but among the metal oxides alone it was hardly better than predicting no change. Barriers for electrons failed the same check (1.6 eV off, no better than no change), and oxynitrides, the interface's own dipole and the other properties are unchecked.", "properties": {"barrier for holes": {"bar": "missed, with an error in a change of 0.63 eV, where 0.5 was allowed and predicting no change gives 1.03", "least_change_taken_as_resolved": "0.65 eV"}}, "failed": {"barrier for electrons": "an error in a change of 1.63 eV, against a bar of 0.50 and 1.60 for predicting no change"}}, "known_limit": "Against 12 measured cases on GaN and SiC, ten of this method's conduction edges were within about 0.8 eV, as often high as low. MgO's was about 3 eV too low, and that of an oxide of Al and Ti 1.5 eV too high. So a change in the barrier for electrons between insulators was no better than predicting none.", "caveats": ["By our own rule, a cell is partly crystallised if its cations' strongest Bragg peak is over half a perfect crystal's. Glassy ones have 0.15 to 0.4 of it, and some lie between.", "The hybrid's gaps of these glasses can miss those of real films by about 2 eV either way. Silica's is 9.9 eV against a measured 8.9 (Afanas'ev and Stesmans, 2000), and MgO's barriers on GaN are 2.3 eV for holes and 0.1 for electrons, against a measured 1.2 and 2.8 (Supardan and colleagues, 2019)."], "against_photoemission": "This very pair wasn't compared. In the check's SiO₂ on GaN, the barrier for holes is within 0.1 eV of the median of 2 series of measurements (whose values span 1.2 eV). This design may miss by another amount.", "percent_of_stacks_with_a_gap": 80.0, "channel_gap_ev": 3.154, "values": {"electron_barrier_ev": 2.075, "hole_barrier_ev": 2.987, "insulator_gap_ev": 8.216, "density_g_cm3": 2.996, "optical_permittivity": 2.359}, "standard_errors_of_sampling": {"electron_barrier_ev": 0.237, "hole_barrier_ev": 0.259, "insulator_gap_ev": 0.227, "density_g_cm3": 0.073, "optical_permittivity": 0.045}, "partly_crystallised_but_counted_with_the_rest": {"stacks": "0 of 10", "cells_of_the_glass": "0 of 6"}, "definitions": "The barrier for holes is the channel's valence edge less the insulator's, and that for electrons is the insulator's conduction edge less the channel's. By our own rule, the glass's valence edge passes over one filled level for every 20 anions, which in oxides usually puts it 0.2 to 0.7 eV under the highest, and with nitrogen can put it further. Its conduction edge passes over up to as many empty levels that are spread over fewer than ten atoms.", "run_times": ["r²SCAN and HSE06 on the channel's crystal in our DFT code (4 atoms): 11 s on 16 vCPUs (Intel Xeon).", "melt, quench and vibrations of the glass with PET-MAD, 6 runs (114 atoms): 1,034 to 2,218 s each on 4 vCPUs (AMD EPYC, Intel Xeon).", "r²SCAN relaxation of the glass in our DFT code, 6 runs (114 atoms): 96 to 491 s each on 16 vCPUs (AMD EPYC).", "levels of the glass in our DFT code, once with HSE06 and twice with dielectric-dependent PBE0, 6 runs (114 atoms): 272 to 315 s each on 16 vCPUs (AMD EPYC).", "melt and quench of the insulator on the channel with PET-MAD, 10 runs (297 atoms): 631 to 1,706 s each on 16 vCPUs (AMD EPYC, Intel Xeon).", "r²SCAN relaxation of the stack in our DFT code, 10 runs (387 atoms): 325 to 728 s each on 16 vCPUs (AMD EPYC, Intel Xeon)."]}